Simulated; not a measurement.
{"formula": "Mn2Au6In", "space_group": "C2/m", "property": "electric field gradients and quadrupole couplings", "method": {"name": "r²SCAN", "program": "dft", "known_error": "These runs use the DFT code's usual PAW data, as the ground state did."}, "notes": ["The gradients are for atoms at rest. Vzz is the tensor's principal value of largest size. A coupling is the size of eQVzz/h, for the isotope's tabulated quadrupole moment Q (Stone, IAEA, INDC(NDS)-0833, 2021). A site's number counts its element's sites in the structure's order.", "Spin–orbit coupling is left out, which can move the gradients at and beside Au and In. In our tests it moved some heavy elements' by next to nothing, and Bi's in Bi₂Se₃ by over half.", "The gradients are those of the magnetic state, whose order, uneven filling of the orbitals or slight distortion can give a site a gradient or an asymmetry that the structure's symmetry forbids. Where it makes a site's atoms differ, the largest is given. An NQR line leaves out the hyperfine field of that order, which would split it.", "The remaining notes are on the crystal's structure and ground state.", "r²SCAN can give a metal moments that are too large, or that the real one lacks, and can choose the wrong order."], "caution": "Some of these results are doubtful; see the notes after them.", "values": {"sites": {"Mn": {"Vzz_1e21_V_per_m2": -1.38, "asymmetry": 0.49, "isotope": "55Mn", "quadrupole_coupling_size_MHz": 11.0, "highest_NQR_line_MHz": 3.15}, "Au1": {"Vzz_1e21_V_per_m2": -11.4, "asymmetry": 0.05, "Vzz_axis": "along its bonds to Au and In", "isotope": "197Au", "quadrupole_coupling_size_MHz": 151, "highest_NQR_line_MHz": 75.6}, "Au2": {"Vzz_1e21_V_per_m2": -10.2, "asymmetry": 0.51, "Vzz_axis": "at 73° to its shortest bond (to Mn)", "isotope": "197Au", "quadrupole_coupling_size_MHz": 135, "highest_NQR_line_MHz": 70.4}, "In": {"Vzz_1e21_V_per_m2": -4.61, "asymmetry": 0.52, "isotope": "115In", "quadrupole_coupling_size_MHz": 86.1, "highest_NQR_line_MHz": 14.0}}}, "structure": {"cell": {"a": 4.894, "b": 14.832, "c": 4.983, "beta": 118.77}, "sites": [["Mn", "4g", 0, 0.1665, 0], ["Au", "4i", 0.3279, 0, 0.1673], ["Au", "8j", 0.1613, 0.3289, 0.3233], ["In", "2c", 0, 0, 0.5]], "relaxed_in": "r²SCAN", "starting_structure": "a calculated one from the Alexandria database"}, "ground_state": {"method": "r²SCAN", "program": "dft", "energy_above_hull_meV_per_atom": 42, "magnetic_order": "ferromagnetic", "kind_of_order_is_decided_in_this_method": false}, "notes_on_the_results": {"notes": ["By Löwdin's projections in the DFT code, Au1's d orbitals hold 9.71 electrons, and dxy + dx²−y² − (dxz + dyz)/2 − dz² is +0.02, with z along the axis of Vzz; Au2's d orbitals hold 9.73 electrons, and dxy + dx²−y² − (dxz + dyz)/2 − dz² is 0.00, with z along the axis of Vzz. These counts move charge from anions to cations, so they compare only between sites with like neighbours, and to about 0.03 electron. A positive imbalance makes Vzz more positive, but uneven p orbitals, which aren't counted, often outweigh it.", "The gradient at Au1 and Au2 is less sure than the known error says. Those of linear gold(I) were 11 to 38% too small, and those of square-planar gold(III) up to 1.9 mm/s off, most of all where the measured one is near zero.", "At Mn and In, a coarser mesh of k-points may change the gradient by up to a quarter, or by 0.04 × 10²¹ V/m² where it is small.", "The remaining notes are on the crystal's structure and ground state.", "The magnetic order is undecided, since the lowest states are too close to rank with confidence."]}, "run_times": {"this_property": ["r²SCAN single point with electric field gradients (9 atoms, 3,072 k-points, spin-polarised): 3.2 min on 16 vCPUs (Intel Xeon).", "r²SCAN single point with electric field gradients on a coarser k-mesh as a check (9 atoms, 1,404 k-points, spin-polarised): 52 s on 16 vCPUs (Intel Xeon).", "r²SCAN single point (9 atoms, 600 k-points, spin-polarised): 66 s on 16 vCPUs (AMD EPYC).", "Together these used 82 vCPU-minutes."]}}